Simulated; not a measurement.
{"formula": "CaAg2InCl8", "space_group": "P2/m", "property": "band gap", "method": {"name": "HSE06, without phonons or spin–orbit coupling", "program": "dft", "known_error": "We have no test on such magnets, and in our tests on 44 magnetic insulators of 3d metals HSE06 missed the measured gap by 0.7 eV on average."}, "notes": ["Whether the gap is direct is judged in the zone of the magnetic cell, which is twice as large as the crystal's primitive cell and folds its bands.", "HSE06 with spin–orbit coupling isn't set up here for magnets.", "Spin–orbit coupling, which is left out, may change this gap.", "The remaining notes are on the crystal's structure and ground state.", "r²SCAN+rVV10 can choose the wrong magnetic order, or give one to a crystal that really has none."], "caution": "The crystal's structure or ground state is in some doubt; see the notes after the results.", "values": {"band_gap_eV": 0.69, "gap_type": "indirect", "least_direct_gap_eV": 0.73, "band_gap_with_spin_orbit_eV": null, "sizes_of_the_largest_moments_within_atomic_spheres_μB": {"Ag": 0.21, "Cl": 0.14}}, "structure": {"cell": {"a": 6.068, "b": 7.76, "c": 6.42, "beta": 94.41}, "sites": [["Ag", "2i", 0, 0.255, 0], ["Ca", "1g", 0.5, 0, 0.5], ["In", "1h", 0.5, 0.5, 0.5], ["Cl", "2m", 0.2323, 0, 0.1417], ["Cl", "2n", 0.2469, 0.5, 0.1545], ["Cl", "4o", 0.2678, 0.2689, 0.6458]], "relaxed_in": "r²SCAN+rVV10", "starting_structure": "a calculated one from the Alexandria database"}, "ground_state": {"method": "r²SCAN+rVV10", "program": "dft", "energy_above_hull_meV_per_atom": 37, "band_gap_eV": 0.25, "magnetic_order": "antiferromagnetic"}, "notes_on_the_results": {"notes": ["The remaining notes are on the crystal's structure and ground state.", "The crystal's strongest bonds, judged by their lengths, formed layers before its relaxation, and now form a three-dimensional network."]}, "run_times": {"this_property": ["HSE06 single point with band energies, 3 runs (24 atoms, 12 k-points, spin-polarised): from 1.8 min (bands at 9 k-points) to 3.0 min (bands at 14 k-points) on 16 vCPUs (Intel Xeon), summing to 7.1 min.", "PBEsol+U single point (24 atoms, 5 k-points, spin-polarised): 20 s on 4 vCPUs (Intel Xeon).", "HSE06 single point (24 atoms, 12 k-points, spin-polarised): 38 s on 16 vCPUs (Intel Xeon).", "Together these used 2.1 vCPU-hours."]}}